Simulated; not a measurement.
{"formula": "CdZn4O5", "space_group": "I-4m2", "property": "point defect", "of": {"defect": "Cd on Zn's site", "site": ["Zn", "4e", 0, 0, 0.3914]}, "method": {"name": "r²SCAN supercell at one k-point, searched from several starting structures in PBEsol, corrected for its size, and set against HSE06's band edges", "program": "VASP 6.6.1, with our DFT code for the band edges and the permittivity, and pydefect 0.10.1 for the correction"}, "notes": ["O₂ is taken as no richer than at 1000 K and 1 bar, and all else is at 0 K.", "An electron that might trap itself beside it wasn't sought. Only the nearest neighbours are listed, so longer bonds may be left out.", "The remaining notes are on the crystal's structure and ground state.", "The gap of an oxide of Zn, Cd, In or tetravalent Sn in r²SCAN is often half the real one."], "caution": "Some of these results are doubtful; see the notes after them.", "structure": {"cell": {"a": 3.276, "c": 23.46}, "sites": [["Cd", "2a", 0, 0, 0], ["Zn", "4e", 0, 0, 0.2028], ["Zn", "4e", 0, 0, 0.3914], ["O", "2c", 0, 0.5, 0.25], ["O", "4f", 0, 0.5, 0.0615], ["O", "4f", 0, 0.5, 0.6557]], "relaxed_in": "r²SCAN", "starting_structure": "a calculated one, made by putting other elements into a structure from the Materials Project or the Crystallography Open Database and relaxing it with the learned potential PET-OMat"}, "values": {"host_band_gap_eV": 1.89, "stable_charges": [0], "transition_levels": [], "formation_energy_with_fermi_level_at_valence_band_top_eV": {"0": 0.39}, "formation_energy_with_fermi_level_in_mid_gap_eV": 0.39, "growth_for_these_energies": {"favours_the_defect": "most", "chemical_potentials_from_elements_at_0_K_eV": {"Cd": -1.41, "Zn": -2.17}, "in_equilibrium_with": ["the phases into which the crystal would decompose, in its place", "solid CdO from the Materials Project", "solid ZnO from the Materials Project"]}}, "ground_state": {"method": "r²SCAN", "program": "our DFT code", "energy_above_hull_meV_per_atom": 38, "magnetic_order": "none"}, "notes_on_the_results": {"notes": ["Charges from +2 to −2 were calculated, in a supercell of 90 atoms whose images lie 9.8 Å apart. There, at one mean-value k-point, away from Γ, VASP relaxed 18 defect structures with PBEsol, and then, with r²SCAN, the best at each charge that the defect held. A relaxation stops, often at its first step in the second functional, once it is predicted to gain under 4 meV more in the first or 8 meV in the second, and that gain is counted. One that runs out of steps may have up to 50 meV left. The size correction (after Kumagai and Oba) uses a static permittivity of 10.1 to 10.4 by axis. Of two sites it is on the one that is lowest at a charge of 0, by 0.04 eV in PBEsol. Its other charges were started only there, and on another site its levels may differ.", "Aligned by the mean electrostatic potential, HSE06's valence-band top lies 0.86 eV below r²SCAN's, and its conduction-band bottom 0.31 eV above r²SCAN's, whose gap is 0.72 eV with the supercell's settings. Unless it is said below, a deep level stays put while those edges move, so its depth changes by that edge's shift.", "The defect is neutral at every Fermi level, with no level in the gap.", "At a charge of 0, it has 4 O at 2.17 Å, where Zn had 4 O at 1.98 Å.", "These energies put the crystal 38 meV per atom above its competing phases of other formulas, so it is taken as level with them, which narrows the chemical potentials' range or fixes them.", "With the Fermi level at the valence-band top, the formation energy is 2.01 eV at a charge of +2. By these runs that charge is never stable, and in a larger cell the defect may not keep it."], "on_the_method": {"known_error": "This sort of defect wasn't checked systematically, but donors' levels deeper than 0.1 eV were 0.4 eV from measured ones on average, and anion vacancies' 0.6 eV; formation energies were 0.5 eV off for Schottky and Frenkel pairs, nearly all in halides, and a like calculation of neutral oxygen vacancies was 0.8 eV off."}}, "run_times": {"this_property": ["Our DFT code, r²SCAN single point (10 atoms, 81 k-points): 4 s on 4 vCPUs (Intel Xeon 6975P-C).", "Our DFT code, HSE06 single point (10 atoms, 144 k-points): 15 min on 16 vCPUs (AMD EPYC).", "Our DFT code, r²SCAN single point with band energies (10 atoms, 243 k-points, bands at 4 k-points): 8 s on 4 vCPUs (AMD EPYC 9R45).", "Our DFT code, r²SCAN DFPT Γ-point phonons, permittivity and Born charges with their ground state (10 atoms, 288 k-points, 1,944-point k-mesh for the density and further k-points of its own for the field's response): 9.3 min on 4 vCPUs (Intel Xeon 6975P-C).", "pydefect, finite-size charge corrections, 14 runs: 2 to 3 s each on 4 vCPUs (AMD EPYC), summing to 38 s.", "Its runs, timed or not, include those on the perfect crystal, and any on an element, but not those behind its hull of competing phases."]}}